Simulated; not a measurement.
{"formula": "SrMgCo2Ge2", "space_group": "P-3m1", "property": "electric field gradients and quadrupole couplings", "method": {"name": "r²SCAN", "program": "dft", "known_error": "In our tests on 74 crystals, none a known magnet or with a U, 83 quadrupole couplings lay typically 10% from the measured ones, but small ones can be far off, and in four salts with nearly degenerate d orbitals Fe's Mössbauer splittings were mostly 1.6 to 3 times too large."}, "notes": ["The gradients are for atoms at rest. Vzz is the tensor's principal value of largest size. A coupling is the size of eQVzz/h, for the isotope's tabulated quadrupole moment Q (Stone, IAEA, INDC(NDS)-0833, 2021).", "The gradients are those of the magnetic state, whose order, uneven filling of the orbitals or slight distortion can give a site a gradient or an asymmetry that the structure's symmetry forbids. Where it makes a site's atoms differ, the largest is given. An NQR line leaves out the hyperfine field of that order, which would split it.", "The remaining notes are on the crystal's structure and ground state.", "r²SCAN puts the magnetic metals Cr, Fe and Co too low in energy beside many of their compounds, so one that has been made can seem unstable, most of all where that element is among its competing phases.", "r²SCAN can give a metal moments that are too large, or that the real one lacks, and can choose the wrong order."], "caution": "Some of these results are doubtful; see the notes after them.", "values": {"sites": {"Sr": {"Vzz_1e21_V_per_m2": -3.19, "asymmetry": 0.2, "isotope": "87Sr", "quadrupole_coupling_size_MHz": 23.5, "highest_NQR_line_MHz": 3.91}, "Mg": {"Vzz_1e21_V_per_m2": 1.64, "asymmetry": 0.19, "isotope": "25Mg", "quadrupole_coupling_size_MHz": 7.9, "highest_NQR_line_MHz": 2.35}, "Co": {"Vzz_1e21_V_per_m2": 3.05, "asymmetry": 0.45, "Vzz_axis": "towards a neighbouring Ge", "isotope": "59Co", "quadrupole_coupling_size_MHz": 31.0, "highest_NQR_line_MHz": 6.51}, "Ge": {"Vzz_1e21_V_per_m2": 1.27, "asymmetry": 0.67, "isotope": "73Ge", "quadrupole_coupling_size_MHz": 6.02, "highest_NQR_line_MHz": 0.966}}}, "structure": {"cell": {"a": 4.181, "c": 7.297}, "sites": [["Sr", "1a", 0, 0, 0], ["Mg", "1b", 0, 0, 0.5], ["Co", "2d", "1/3", "2/3", 0.3688], ["Ge", "2d", "1/3", "2/3", 0.7019]], "relaxed_in": "r²SCAN", "starting_structure": "a calculated one from the Alexandria database"}, "ground_state": {"method": "r²SCAN", "program": "dft", "energy_above_hull_meV_per_atom": 67, "magnetic_order": "antiferromagnetic"}, "notes_on_the_results": {"notes": ["By Löwdin's projections, Co's d orbitals hold 7.94 electrons, and dxy + dx²−y² − (dxz + dyz)/2 − dz² is +0.12, with z along the axis of Vzz. These counts move charge from anions to cations, so they compare only between sites with like neighbours, and to about 0.03 electron. A positive imbalance makes Vzz more positive, but uneven p orbitals, which aren't counted, often outweigh it.", "At Sr, Mg and Ge, a coarser mesh of k-points may change the gradient by up to a quarter, or by 0.04 × 10²¹ V/m² where it is small.", "The remaining notes are on the crystal's structure and ground state.", "In its magnetic order, a distortion strains the crystal by up to 0.4% and shifts atoms by up to 0.02 Å, which is averaged out in the structure that is given."]}, "run_times": {"this_property": ["r²SCAN single point with electric field gradients, 2 runs (12 atoms, spin-polarised): 42 s (384 k-points) and 93 s (1,024 k-points) on 16 vCPUs (AMD EPYC).", "r²SCAN single point (12 atoms, 576 k-points, spin-polarised): 65 s on 16 vCPUs (AMD EPYC).", "Together these used 53 vCPU-minutes."]}}